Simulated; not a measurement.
{"formula": "TiAu4Zn5", "space_group": "P4/mmm", "property": "a calculation that gave no result", "of": {"calculation": "a calculation of field gradients", "settings": {"element": "Au", "spin_orbit": false}}, "method": {"name": "a calculation of field gradients, for the crystal as relaxed in r²SCAN", "program": "dft"}, "notes": ["The remaining notes are on the crystal's structure and ground state.", "r²SCAN can give a metal moments that are too large, or that the real one lacks, and can choose the wrong order."], "structure": {"cell": {"a": 3.017, "c": 17.161}, "sites": [["Ti", "1a", 0, 0, 0], ["Au", "2g", 0, 0, 0.2009], ["Au", "2g", 0, 0, 0.4005], ["Zn", "1d", 0.5, 0.5, 0.5], ["Zn", "2h", 0.5, 0.5, 0.1037], ["Zn", "2h", 0.5, 0.5, 0.3002]], "relaxed_in": "r²SCAN", "starting_structure": "a calculated one from the Alexandria database"}, "ground_state": {"method": "r²SCAN", "program": "dft", "energy_above_hull_meV_per_atom": 52, "magnetic_order": "ferromagnetic"}, "notes_on_the_results": {"notes": ["The electrons settled in another state when they were calculated again."]}, "run_times": {"this_calculation": ["r²SCAN single point with electric field gradients, 5 runs (10 atoms, spin-polarised, 800 eV cutoff): from 3.8 min (1,350 k-points) to 8.6 min (2,646 k-points) on 16 vCPUs (Intel Xeon), summing to 26 min."]}}